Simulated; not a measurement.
{"formula": "Mg3Ag4In", "space_group": "R-3m", "property": "relaxed structure and formation energy", "method": {"name": "r²SCAN", "program": "dft", "known_error": "On alloys and other crystals with few anions or none in our tests, it missed measured formation enthalpies by 0.05 eV per atom and volumes by 1.5% on average. Its competing phases and elements may have used one too. Put on one zero, their energies agreed within 0.13 meV per atom in nine of ten, but about one magnetic run in fifty ended in another state."}, "notes": ["A learned potential took the relaxation's first steps, and DFT finished it. No distortion of lower symmetry was looked for, except any that an order of spins or orbitals brings, so the crystal may be unstable against one.", "The hull is built from a list of measured and predicted phases of these elements, in the same method. Most of those were relaxed by a learned potential and then loosely by DFT, which in a few left the potential's cell as it was.", "In our tests the cohesive energies of 22 transition metals missed by 0.4 eV per atom on average, and a compound carries its elements' errors in proportion.", "The states at the Fermi level are averaged over about 0.1 eV.", "A label such as Mg1 counts that element's sites, in the structure's order.", "The formation energy is relative to hcp Mg, fcc Ag and tetragonal In.", "Our list of phases has no other structure of this formula, so none was compared.", "The relaxed crystal is itself among the listed phases, one from the Materials Project."], "structure": {"cell": {"a": 4.697, "c": 23.087}, "sites": [["Mg", "3a", 0, 0, 0], ["Mg", "6c", 0, 0, 0.2506], ["Ag", "6c", 0, 0, 0.123], ["Ag", "6c", 0, 0, 0.3735], ["In", "3b", 0, 0, 0.5]], "relaxed_in": "r²SCAN", "before_relaxation": {"source": "a calculated one from the Materials Project", "space_group": "R-3m", "cell": {"a": 4.694, "c": 23.098}, "sites": [["Mg", "3a", 0, 0, 0], ["Mg", "6c", 0, 0, 0.2509], ["Ag", "6c", 0, 0, 0.1231], ["Ag", "6c", 0, 0, 0.3736], ["In", "3b", 0, 0, 0.5]]}}, "values": {"formation_energy_eV_per_atom": -0.188, "energy_above_hull_meV_per_atom": 0, "cohesive_energy_eV_per_atom": 2.56, "band_gap_eV": 0.0, "states_at_fermi_level_per_eV_per_atom": 0.24, "unenhanced_sommerfeld_coefficient_mJ_per_K2_per_mol_of_atoms": 0.56, "density_g_per_cm3": 6.99, "volume_Å3_per_atom": 18.38, "magnetic_order": "none", "dimensions_of_bonding": 3, "is_polar": false, "nearest_neighbours_Å": {"Mg–Ag": 2.84, "Ag–In": 2.89}, "neighbours": {"Mg1": "8 Ag (2 at 2.84 and 6 at 2.87 Å) and 6 Mg at 3.32 Å", "Mg2": "8 Ag at 2.84 to 2.94 Å, 3 Mg at 3.32 Å and 3 In at 3.33 Å", "Ag1": "5 Mg (1 at 2.84, 3 at 2.87 and 1 at 2.94 Å), 3 In at 2.89 Å and 6 Ag (3 at 3.32 and 3 at 3.38 Å)", "Ag2": "7 Mg (1 at 2.84, 3 at 2.87 and 3 at 2.88 Å), 1 In at 2.92 Å and 6 Ag (3 at 3.29 and 3 at 3.32 Å)", "In": "8 Ag (6 at 2.89 and 2 at 2.92 Å) and 6 Mg at 3.33 Å"}, "lowest_mixture_of_other_formulas": [{"formula": "Mg5Ag6In", "space_group": "Immm", "share_of_atoms": 0.75, "formation_energy_eV_per_atom": -0.198, "structure_is_from": "Alexandria"}, {"formula": "MgAg2In", "space_group": "Fm-3m", "share_of_atoms": 0.25, "formation_energy_eV_per_atom": -0.159, "structure_is_from": "the Materials Project"}], "energy_above_that_mixture_meV_per_atom": 0}, "notes_on_the_results": {"notes": ["No lower state came from starting with parallel spins."]}, "run_times": {"relaxation_and_ground_state": ["The learned potential PET-MAD, first guess at the structure, which DFT may not use (8 atoms): 10 s on 4 vCPUs (AMD EPYC).", "r²SCAN single point, 5 runs (8 atoms): from 7 s (64 k-points, spin-polarised) to 16 s (256 k-points, spin-polarised, light settings) on 4 vCPUs (AMD EPYC), summing to 54 s.", "r²SCAN relaxation (8 atoms, 256 k-points, 4 steps): 16 s on 4 vCPUs (AMD EPYC).", "r²SCAN single point with band energies (8 atoms, 338 k-points, bands at 154 k-points): 7 s on 16 vCPUs (AMD EPYC).", "Together these used 7.2 vCPU-minutes."]}}